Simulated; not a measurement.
{"formula": "SrCaAg2F6", "space_group": "P2_1/c", "property": "relaxed structure and formation energy", "method": {"name": "r²SCAN", "program": "dft", "known_error": "On oxides and halides in our tests, it missed measured formation enthalpies by 0.07 eV per atom and volumes by 1% on average. Its competing phases and elements may have used any of our builds. Put on one zero, their energies agreed within 0.13 meV per atom in nine of ten, but about one magnetic run in fifty ended in another state."}, "notes": ["A learned potential took the relaxation's first steps, and DFT finished it. No distortion of lower symmetry was looked for, except any that an order of spins or orbitals brings, so the crystal may be unstable against one.", "The hull is built from a list of measured and predicted phases of these elements, in the same method. Most of those were relaxed by a learned potential and then loosely by DFT, which in a few left the potential's cell as it was.", "In our tests the cohesive energies of 22 transition metals missed by 0.4 eV per atom on average, and a compound carries its elements' errors in proportion.", "A label such as F1 counts that element's sites, in the structure's order.", "The formation energy is relative to fcc Ag, fcc Sr (ferromagnetic in r²SCAN, unlike the real metal; the moments lower that metal by about 8 meV per Sr atom), fcc Ca and F₂ molecules.", "Our list of phases has no other structure of this formula, so none was compared.", "r²SCAN puts Cu's and Ag's filled d levels too high, so such a compound's gap is typically 1 to 2 eV too narrow, and can close."], "structure": {"cell": {"a": 5.97, "b": 6.201, "c": 10.456, "beta": 124.26}, "sites": [["Ag", "4e", 0.2695, 0.0609, 0.7504], ["Sr", "2a", 0, 0, 0], ["Ca", "2d", 0.5, 0, 0.5], ["F", "4e", 0.1291, 0.0834, 0.2608], ["F", "4e", 0.262, 0.6778, 0.0709], ["F", "4e", 0.4051, 0.1957, 0.0765]], "relaxed_in": "r²SCAN", "before_relaxation": {"source": "a calculated one from the Alexandria database", "space_group": "P2_1/c", "cell": {"a": 6.071, "b": 6.273, "c": 10.668, "beta": 124.21}, "sites": [["Ag", "4e", 0.2658, 0.0585, 0.7494], ["Sr", "2a", 0, 0, 0], ["Ca", "2d", 0.5, 0, 0.5], ["F", "4e", 0.1303, 0.0825, 0.2602], ["F", "4e", 0.2625, 0.6799, 0.0692], ["F", "4e", 0.4014, 0.1976, 0.0759]]}}, "values": {"formation_energy_eV_per_atom": -2.915, "energy_above_hull_meV_per_atom": 94, "cohesive_energy_eV_per_atom": 4.4, "band_gap_eV": 2.68, "gap_is_direct": false, "least_direct_gap_eV": 2.76, "density_g_per_cm3": 4.75, "volume_Å3_per_atom": 15.99, "magnetic_order": "none", "dimensions_of_bonding": 3, "is_polar": false, "nearest_neighbours_Å": {"Ca–F": 2.23, "Ag–F": 2.37, "Sr–F": 2.38}, "neighbours": {"Ag": "6 F (4 at 2.37 to 2.48 and 2 at 2.81 to 2.84 Å) [2 more F at 3.14 Å]", "Sr": "6 F (2 at 2.38, 2 at 2.40 and 2 at 2.44 Å) [SrF₆ octahedron, angles 84 to 96°]", "Ca": "6 F (2 at 2.23, 2 at 2.24 and 2 at 2.28 Å) [CaF₆ octahedron, angles 85 to 95°]", "F1": "1 Ca at 2.28 Å, 2 Ag at 2.38 and 2.48 Å and 1 Sr at 2.44 Å", "F2": "1 Ca at 2.23 Å, 2 Ag at 2.37 and 2.84 Å and 1 Sr at 2.38 Å", "F3": "1 Ca at 2.24 Å, 2 Ag at 2.37 and 2.81 Å and 1 Sr at 2.40 Å"}, "shortest_distances_of_other_pairs_Å": {"Ag–Ca": 3.48, "Ag–Sr": 3.48}, "lowest_mixture_of_other_formulas": [{"formula": "AgF", "space_group": "P6_3/mmc", "share_of_atoms": 0.4, "formation_energy_eV_per_atom": -1.159, "structure_is_from": "our own calculations"}, {"formula": "CaF2", "space_group": "Fm-3m", "share_of_atoms": 0.3, "formation_energy_eV_per_atom": -4.245, "structure_is_from": "the Materials Project"}, {"formula": "SrF2", "space_group": "Fm-3m", "share_of_atoms": 0.3, "formation_energy_eV_per_atom": -4.24, "structure_is_from": "the Materials Project"}], "energy_above_that_mixture_meV_per_atom": 94}, "notes_on_the_results": {"notes": ["Through its 6 F, Ag shares edges with 2 Ag, 2 Sr and 2 Ca, and corners with 2 Ag (Ag–F–Ag 133°), 2 Sr and 2 Ca. Through its 6 F, Sr shares edges with 4 Ag, and corners with 4 Ag and 6 Ca. Through its 6 F, Ca shares edges with 4 Ag, and corners with 4 Ag and 6 Sr.", "The AgF in the mixture lies 20 meV per atom below a measured form, which is in space group Fm-3m (COD 9008598).", "No moments survive from a start with parallel spins.", "The band gap is indirect, from the zone-boundary point k = (0.5, 0, 0) to Γ. The least direct gap lies at Γ. Here k is in the reciprocal axes of the conventional cell."]}, "run_times": {"relaxation_and_ground_state": ["The learned potential PET-MAD, first guess at the structure, which DFT may not use (20 atoms): 13 s on 4 vCPUs (Intel Xeon).", "r²SCAN single point (20 atoms, 36 k-points, spin-polarised): 22 s on 4 vCPUs (AMD EPYC).", "r²SCAN single point (20 atoms, 120 k-points): 12 s on 16 vCPUs (AMD EPYC).", "r²SCAN relaxation (20 atoms, 36 k-points, 5 steps): 10 s on 16 vCPUs (AMD EPYC).", "r²SCAN single point with band energies (20 atoms, 36 k-points, bands at 91 k-points): 14 s on 16 vCPUs (AMD EPYC).", "r²SCAN single point with band energies (20 atoms, 36 k-points, bands at 21 k-points): 24 s on 4 vCPUs (AMD EPYC).", "Together these used 14 vCPU-minutes."]}}